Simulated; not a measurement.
{"formula": "CsPb", "space_group": "I4_1/acd", "property": "lattice thermal conductivity", "of": {"temperature_K": 300}, "method": {"name": "the phonons' Boltzmann equation with three-phonon, four-phonon and isotope scattering, and wave-like tunnelling between branches, on forces from r²SCAN", "program": "The DFT code, phono3py 4.13 and FourPhonon 1.3, with our own scripts for the force constants", "known_error": "In our test of r²SCAN near 300 K on 7 crystals with such strongly damped phonons, it was typically a factor of 1.4 from the measured value, and mostly too low."}, "notes": ["The conductivity is a mean over directions, for the perfect lattice as it is at 0 K, whether or not that survives to this temperature.", "The force constants were fitted to the forces in 46 randomly displaced supercells, with Born charges found by perturbation theory with r²SCAN.", "The strongest bonds set the cubic forces' share, which says little of a loosely held atom.", "The carriers' medians are weighted by the heat that each mode carries, and that of the free path needn't be the product of the other two. These medians follow whichever modes still carry the heat, so more scattering can raise them.", "Branches are counted from the lowest at each wavevector.", "The phonons' mesh has 150 wavevectors, and a listed mode's share of the heat is that of all its equivalent wavevectors together. The modes nearest Γ also stand for the longer waves that the mesh misses, so their shares, and those of the lowest frequencies, depend on the mesh.", "Tunnelling between branches is in the conductivity, and is left out of the shares of the heat and of the medians.", "An element's sites are numbered in the order in which the structure lists them.", "Wavevectors q are in the reciprocal axes of the conventional cell.", "The vibrations are calculated without spin–orbit coupling, which can shift them with such heavy atoms."], "caution": "Some of these results are doubtful; see the notes after them.", "values": {"conductivity_W_per_m_K": 0.19, "conductivity_by_axis_W_per_m_K": {"a": 0.19, "b": 0.19, "c": 0.19}, "isotopically_pure_conductivity_W_per_m_K": 0.19, "conductivity_in_100_nm_grains_W_per_m_K": 0.17, "conductivity_by_axis_within_one_100_nm_grain_W_per_m_K": {"a": 0.16, "b": 0.16, "c": 0.17}, "frequency_below_which_heat_is_carried_in_100_nm_grains_cm-1": {"50%": 13, "90%": 30}, "percent_of_heat_by_the_lowest_three_branches_in_100_nm_grains": 75, "lattice_thermal_diffusivity_mm2_per_s": 0.22, "isochoric_heat_capacity_MJ_per_m3_K": 0.84, "heat_carriers": {"median_free_path_nm": 13, "median_speed_km_per_s": 0.99, "median_lifetime_ps": 13, "percent_of_heat_capacity_that_carries_half_the_heat": 0.46}, "frequency_below_which_heat_is_carried_cm-1": {"50%": 12, "90%": 26}, "percent_of_heat_by_frequency_cm-1": {"0 to 10": 37, "10 to 15": 33, "15 to 20": 12, "20 to 25": 7, "25 to 30": 3, "30 to 35": 1, "35 to 40": 2, "over 40": 5}, "percent_of_heat_by_branch": {"1": 28, "2": 22, "3": 29, "4": 2, "5": 3, "6": 1, "7 to 96": 15}, "modes_that_carry_the_most_heat": [{"branch": 3, "at": "q = (1/5, 0, 0)", "equivalent_wavevectors": 4, "frequency_cm-1": 9, "speed_km_per_s": 1.6, "lifetime_ps": 32, "percent_of_heat": 8.9}, {"branch": 3, "at": "q = (1/5, 0, 1/3)", "equivalent_wavevectors": 8, "frequency_cm-1": 13, "speed_km_per_s": 1.6, "lifetime_ps": 13, "percent_of_heat": 6.3}, {"branch": 1, "at": "q = (1/5, 0, 0)", "equivalent_wavevectors": 4, "frequency_cm-1": 6, "speed_km_per_s": 1.0, "lifetime_ps": 48, "percent_of_heat": 5.1}, {"branch": 2, "at": "q = (1/5, 0, 1/3)", "equivalent_wavevectors": 8, "frequency_cm-1": 8, "speed_km_per_s": 1.1, "lifetime_ps": 19, "percent_of_heat": 3.9}, {"branch": 2, "at": "q = (1/5, 0, 0)", "equivalent_wavevectors": 4, "frequency_cm-1": 6, "speed_km_per_s": 1.1, "lifetime_ps": 29, "percent_of_heat": 3.7}, {"branch": 3, "at": "q = (1/5, 1/5, 0)", "equivalent_wavevectors": 4, "frequency_cm-1": 14, "speed_km_per_s": 1.7, "lifetime_ps": 13, "percent_of_heat": 3.3}, {"branch": 3, "at": "q = (0, 0, 1/3)", "equivalent_wavevectors": 2, "frequency_cm-1": 10, "speed_km_per_s": 1.8, "lifetime_ps": 17, "percent_of_heat": 3.0}, {"branch": 3, "at": "q = (1/5, 1/5, 1/3)", "equivalent_wavevectors": 8, "frequency_cm-1": 16, "speed_km_per_s": 1.5, "lifetime_ps": 8.2, "percent_of_heat": 3.0}], "heat_capacity_weighted_anharmonic_linewidth_percent_of_frequency": 5.6, "cubic_forces_at_classical_thermal_displacements_percent_of_harmonic": 27, "four_phonon_percent_of_heat_carrying_phonons_scattering": 9, "tunnelling_percent_of_conductivity": 35}, "structure": {"origin_choice": 2, "cell": {"a": 12.432, "c": 20.295}, "sites": [["Cs", "16e", 0.1412, 0, 0.25], ["Cs", "16f", 0.1194, 0.3694, 0.125], ["Pb", "32g", 0.0616, 0.1417, 0.4293]], "relaxed_in": "r²SCAN", "starting_structure": "a calculated one from the Open Quantum Materials Database"}, "ground_state": {"method": "r²SCAN", "program": "dft", "energy_above_hull_meV_per_atom": 0, "magnetic_order": "none"}, "notes_on_the_results": {"notes": ["The conductivity would be 7% higher without four-phonon scattering, and 1% higher in the relaxation-time approximation.", "Our own correction for the longest sound waves, which phono3py's mesh samples poorly, gives 13% of the conductivity.", "The grains' walls are taken to scatter every phonon. The conductivity in grains includes 0.07 W/(m K) of tunnelling, which was calculated again with the walls' scattering added to the modes' widths. The values by axis within one grain include tunnelling.", "Tunnelling isn't calculated again for the mean values without four-phonon scattering and with one isotope of each element, but is held at 0.07 W/(m K).", "By the fitted force constants, the lowest optical mode at Γ is 21 cm⁻¹, with 71% of its kinetic energy on Pb and 29% on Cs (17% on Cs2 and 11% on Cs1); and the lowest mode of the waves that double the cell, at q = (1/2, 1/2, 0), is 14 cm⁻¹, with 74% of its kinetic energy on Pb and 26% on Cs (16% on Cs2 and 11% on Cs1). Under 40 cm⁻¹ the fit can be off by tens of cm⁻¹, and can hide a weak instability. A mode can be low because its atoms are heavy, so these shares needn't show which atom is held most loosely.", "At 300 K its phonons are strongly damped. Heat then also shifts their frequencies, which is left out, and can change the value by a third or more.", "A separate calculation of its harmonic spectrum, by frozen waves, found no imaginary mode at its own wavevectors.", "The remaining notes are on the crystal's structure and ground state.", "The ground state's band edges weren't searched for again with spin–orbit coupling, so its gap with that may be too wide.", "Spin–orbit coupling narrows the gap in r²SCAN little, if at all. In our tests on such compounds of Pb, Bi or Po, that gap was typically 20 to 30% narrower than HSE06's, which may itself be too wide."]}, "run_times": {"this_property": ["Drawing of randomly displaced supercells: 2 s on 4 vCPUs (Intel Xeon).", "r²SCAN single point, 16 runs: from 68 s (128 atoms, 1 k-point) to 4.7 min (128 atoms, 2 k-points) on 4 vCPUs, summing to 40 min.", "r²SCAN single point, 5 runs (2 k-points): from 3 s (96 atoms) to 5 s (160 atoms) on one H100 GPU, summing to 19 s.", "r²SCAN single point, 29 runs: from 31 s (160 atoms, 1 k-point) to 2.8 min (160 atoms, 2 k-points) on 16 vCPUs, summing to 41 min.", "r²SCAN DFPT permittivity and Born charges with their ground state (32 atoms, 3×3×3 k-mesh, further k-points of its own for the field's response): 8.6 min on 16 vCPUs (AMD EPYC).", "phono3py and FourPhonon, phonon Boltzmann transport with three-phonon scattering and randomly sampled four-phonon processes, after a fit of force constants to given forces (32 atoms, 150 three-phonon q-points): 3.9 min on 16 vCPUs (Intel Xeon).", "Together these used 17 vCPU-hours and 19 s of an H100."]}}